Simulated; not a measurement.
{"formula": "Li3Tl3CdI8", "space_group": "R-3m", "property": "orbital make-up of the electronic states", "method": {"name": "r²SCAN+rVV10, with Löwdin's projections of the states", "program": "our DFT code", "known_error": "In our tests on 61 crystals, our DFT code and VASP agreed within 0.05 eV on a centre and 1 point on a share nine times in ten, but another choice of orbitals often changes a share by 10 to 60% of itself, and typically moves a centre by 0.1 eV, or by 0.3 for an early metal's d and 0.7 for a metal's p."}, "notes": ["Our DFT code projects the states on free atoms' orbitals, made orthogonal by Löwdin's method, and our own script averages over energy, so counts and shares are approximate.", "A shell's centre is the mean energy of the middle 80% of its filled states, over all its element's atoms, and its marks are the means around their 10% and 90% points. Its count includes its share of the bonds, so a formally empty shell has one too.", "In our tests against measurement (in arXiv:1505.05245 and arXiv:2007.11150), r²SCAN put the d states of Zn and Cd 1.6 to 3.2 eV too high.", "Energies are from the valence-band top, and states are counted down to −17 eV. A shell may have gaps between its marks, so its centre is a mean and needn't be a level. Weight in a distant band can pull a mark far out, and the centre too.", "The shares of the highest filled and the lowest empty state are means over any states that are degenerate with them. Those within 0.3 eV can differ, since a flatter band nearby can outweigh that state.", "These states are calculated without spin–orbit coupling, which would split I 5p and Tl 6p.", "The remaining notes are on the crystal's structure and ground state.", "Without spin–orbit coupling, the gap in r²SCAN+rVV10 of a halide of Tl or Pb is typically about 10% too narrow.", "With spin–orbit coupling a gap in r²SCAN+rVV10 is usually too narrow, so it needn't be nearer the real one than the gap without."], "caution": "Some of these results are doubtful; see the notes after them.", "values": {"filled_shells": {"Tl 6s": {"electrons_per_atom": 2.0, "centre_eV": -4.36, "lower_mark_eV": -5.4, "upper_mark_eV": -0.8}, "Tl 6p": {"electrons_per_atom": 1.0, "centre_eV": null, "lower_mark_eV": null, "upper_mark_eV": -1.4}, "Cd 4d": {"electrons_per_atom": 10.0, "centre_eV": -8.28, "lower_mark_eV": -8.3, "upper_mark_eV": -8.2}, "I 5p": {"electrons_per_atom": 5.5, "centre_eV": -1.91, "lower_mark_eV": -3.5, "upper_mark_eV": -0.9}}, "shares_within_0.3_eV_of_the_valence_band_top_percent": {"I 5p": 77, "Tl 6s": 21, "Tl 6p": 1, "the rest": 1}, "shares_within_0.3_eV_of_the_conduction_band_bottom_percent": {"I 5p": 28, "Tl 6p": 10, "the rest": 62}, "shares_of_the_highest_filled_state_percent": {"I 5p": 78, "Tl 6s": 21, "the rest": 1}, "shares_of_the_lowest_empty_state_percent": {"I 5p": 29, "the rest": 71}}, "structure": {"cell": {"a": 8.711, "c": 24.102}, "sites": [["Li", "9d", 0.5, 0, 0.5], ["Tl", "9e", 0.5, 0, 0], ["Cd", "3b", 0, 0, 0.5], ["I", "6c", 0, 0, 0.235], ["I", "18h", 0.1658, 0.8342, 0.098]], "relaxed_in": "r²SCAN+rVV10", "starting_structure": "a calculated one from the Alexandria database"}, "ground_state": {"method": "r²SCAN+rVV10", "program": "our DFT code", "energy_above_hull_meV_per_atom": 38, "magnetic_order": "none"}, "notes_on_the_results": {"notes": ["Part of Tl 6p lies far down, among the s bands, which pull its lower mark down to −12.2 eV, and can pull its centre too, which comes out at −4.03 eV, so neither is given as a value.", "The rest of the states lies in shells that aren't named, such as most elements' outer s, or in no orbital, as between the atoms. At the conduction-band bottom it is so large that the named shells are a poor description. Most metals' empty p shells aren't projected on, so their neighbours' counts and shares take in part of that weight."]}, "run_times": {"this_property": ["Our DFT code, r²SCAN+rVV10 single point with density of states (15 atoms, 4×4×4 k-mesh, 8×8×8 k-mesh for the density of states): 43 s on 16 vCPUs (Intel Xeon)."]}}